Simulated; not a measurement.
{"formula": "CaCl2", "space_group": "Pnnm", "property": "Seebeck coefficient against doping and temperature", "of": {"carriers": "electrons"}, "method": {"name": "Boltzmann equation at a constant relaxation time, on HSE06's bands with spin–orbit coupling, as our own script fitted them to its levels and r²SCAN's", "program": "Our DFT code and BoltzTraP2 26.3.1", "known_error": "In our only tests with gaps over 1 eV in r²SCAN, on three oxides and TiCoSb, whose gaps reach 2.2 eV, it fell short of all 14 measured coefficients, typically by a third."}, "notes": ["BoltzTraP2 interpolated the bands from 134 k-points that symmetry leaves distinct, and misses further points near the edges by about 2 meV.", "Each mass is that of one parabolic band with as many electrons and the same conductivity or Seebeck coefficient.", "The values without an axis are for grains of all orientations side by side.", "While one sign of carrier conducts, the coefficient depends on how the relaxation time changes with energy, and not on its length. The second set of values has scattering in proportion to the density of states, which in doped crystals missed measurements by more, nearly always falling short, and sometimes had the wrong sign.", "Doping only moves the Fermi level in the static crystal's bands, which is crude at 10²¹ per cm³. Phonon drag and polarons are left out, and whether the crystal can be so doped or so heated isn't calculated.", "The remaining notes are on the crystal's structure and ground state.", "A real form can lie above another if it is made at high pressure or temperature. DFT can also misrank two forms, as r²SCAN puts rutile above anatase, and hcp Co above bcc.", "The gap of a halide in r²SCAN+rVV10 is typically 25 to 35% too narrow, by our tests."], "caution": "The crystal's structure or ground state is in some doubt; see the notes after the results.", "values": {"net_doping_per_cm3": [1e+18, 1e+19, 1e+20, 1e+21], "seebeck_coefficient_microvolt_per_K": {"300 K": [-485, -291, -128, -56], "600 K": [-600, -403, -220, -105], "900 K": [-680, -483, -293, -147]}, "seebeck_coefficient_with_scattering_by_density_of_states_microvolt_per_K": {"300 K": [-424, -232, -79, -1], "600 K": [-520, -324, -142, -17], "900 K": [-580, -383, -192, -45]}, "seebeck_coefficient_by_axis_microvolt_per_K": {"a": {"300 K": [-483, -289, -127, -53], "600 K": [-596, -399, -216, -96], "900 K": [-671, -474, -283, -134]}, "b": {"300 K": [-482, -288, -127, -58], "600 K": [-598, -401, -219, -104], "900 K": [-678, -481, -291, -144]}, "c": {"300 K": [-487, -293, -130, -56], "600 K": [-602, -406, -222, -110], "900 K": [-685, -488, -298, -153]}}, "conductivity_over_relaxation_time_1e18_per_ohm_m_s": {"300 K": [0.033, 0.33, 3.2, 29], "600 K": [0.032, 0.32, 3.1, 28], "900 K": [0.03, 0.3, 2.9, 26]}, "conductivity_over_relaxation_time_by_axis_1e18_per_ohm_m_s": {"a": {"300 K": [0.024, 0.24, 2.3, 20], "600 K": [0.023, 0.23, 2.2, 19], "900 K": [0.021, 0.21, 2.0, 17]}, "b": {"300 K": [0.025, 0.24, 2.4, 21], "600 K": [0.023, 0.23, 2.3, 20], "900 K": [0.022, 0.22, 2.1, 19]}, "c": {"300 K": [0.05, 0.5, 5.0, 45], "600 K": [0.049, 0.49, 4.9, 44], "900 K": [0.047, 0.47, 4.6, 42]}}, "fermi_level_above_the_conduction_band_bottom_eV": {"300 K": [-0.08, -0.02, 0.08, 0.29], "600 K": [-0.22, -0.1, 0.04, 0.27], "900 K": [-0.39, -0.21, -0.02, 0.23]}, "conductivity_mass_in_electron_masses": {"300 K": [0.86, 0.86, 0.87, 0.98], "600 K": [0.89, 0.89, 0.9, 1.0], "900 K": [0.95, 0.95, 0.97, 1.1]}, "seebeck_mass_in_electron_masses": {"300 K": [0.94, 0.95, 1.1, 1.9], "600 K": [1.1, 1.1, 1.2, 1.9], "900 K": [1.4, 1.4, 1.5, 2.0]}, "highest_power_factor_over_relaxation_time_1e10_W_per_m_K2_s": {"300 K": 8.8, "600 K": 31, "900 K": 55}, "doping_at_that_power_factor_per_cm3": {"300 K": 1e+21, "600 K": 1e+21, "900 K": 1e+21}, "seebeck_coefficient_at_that_power_factor_microvolt_per_K": {"300 K": -56, "600 K": -105, "900 K": -147}, "with_a_coefficient_of_at_least_100_microvolt_per_K": {"highest_power_factor_over_relaxation_time_1e10_W_per_m_K2_s": {"300 K": 5.6}, "doping_at_that_power_factor_per_cm3": {"300 K": 2e+20}, "seebeck_coefficient_at_that_power_factor_microvolt_per_K": {"300 K": -101}}, "gap_of_these_bands_eV": 7.02}, "structure": {"cell": {"a": 6.16, "b": 6.463, "c": 4.124}, "sites": [["Ca", "2a", 0, 0, 0], ["Cl", "4g", 0.2628, 0.3402, 0]], "relaxed_in": "r²SCAN+rVV10", "starting_structure": "a measured one from the Crystallography Open Database"}, "ground_state": {"method": "r²SCAN+rVV10", "program": "our DFT code", "energy_above_hull_meV_per_atom": 10, "magnetic_order": "none"}, "repeats": [{"of": "Boltzmann transport at a constant relaxation time", "report": ["VASP repeated HSE06, without spin–orbit coupling and on a coarser k-mesh, at 78 of the fit's k-points, chiefly those near the carriers' band edges. Its levels near the edges there differ from our DFT code's by up to 12 meV, and the fit was made again with those differences added. What the finer mesh and the coupling do to the bands is still our DFT code's, and is unchecked. The interpolation, the sums and what is assumed of the scattering are the same for both codes.", "The bands then have a gap of 7.03 eV.", "At the same dopings, the Seebeck coefficients in μV/K are −486, −292, −130 and −55 at 300 K; −601, −404, −220 and −105 at 600 K; −680, −483, −293 and −146 at 900 K.", "The doped conductivities over the relaxation time, in 10¹⁸/(Ω m s), are 0.033, 0.33, 3.3 and 29 at 300 K; 0.032, 0.32, 3.2 and 28 at 600 K; 0.03, 0.3, 2.9 and 26 at 900 K."], "run_times": {"this_calculation": ["Our DFT code, HSE06 single point with band energies, 13 runs (6 atoms, 16 k-points, bands at 6 k-points): 6 to 8 s each on 16 vCPUs (AMD EPYC), summing to 90 s.", "BoltzTraP2, band interpolation and Boltzmann transport (6 atoms, 12 bands, 134 irreducible k-points): 5 s on 4 vCPUs (AMD EPYC).", "BoltzTraP2, band interpolation and search for valleys (6 atoms, 12 bands, 134 irreducible k-points): 3 s on 4 vCPUs (AMD EPYC)."]}}], "notes_on_the_results": {"notes": ["The bands are r²SCAN's, corrected by a fit to HSE06's own levels at 80 k-points. Near the edges the fit misses a point that is left out of it by about 8 meV, on average.", "The bands have a gap of 7.02 eV, against a gap of 6.04 eV in r²SCAN with spin–orbit coupling.", "Within 0.3 eV of their bottom, the conduction bands have minima at Γ (one valley), at Γ (one valley, 0.09 eV higher) and at the zone-boundary point k = (0, 0.5, 0.5) (one valley, shared by 2 bands, 0.24 eV higher). Here k is in the reciprocal axes of the conventional cell. Valleys with a barrier of under 15 meV between them count as one.", "The highest power factor is sought among the dopings of 10¹⁷ to 10²¹ per cm³ that give the coefficient the carriers' own sign, and leave the Fermi level within 0.5 eV of the gap. At 300, 600 and 900 K it is still rising at one of those limits. At 300 K its coefficient is under 100 μV/K in size, so the carriers' own conduction of heat would leave a poor thermoelectric.", "The remaining notes are on the crystal's structure and ground state.", "The crystal lies 10 meV per atom above another structure of this formula, one built by analogy in space group Pbca."]}, "run_times": {"this_property": ["Our DFT code, r²SCAN single point, 2 runs (6 atoms): 8 s (54 k-points) and 14 s (240 k-points) on 4 vCPUs (AMD EPYC).", "Our DFT code, r²SCAN single point with band energies, 2 runs (6 atoms, 54 k-points): 6 s (bands at 4 k-points) and 15 s (bands at 87 k-points) on 4 vCPUs (AMD EPYC).", "Our DFT code, r²SCAN+SOC single point with band energies, 2 runs (6 atoms, 54 k-points): 5 s (bands at 54 k-points) and 13 s (bands at 103 k-points) on 16 vCPUs (AMD EPYC).", "Our DFT code, r²SCAN+SOC single point with band energies, 3 runs (6 atoms, 54 k-points): from 12 s (bands at 9 k-points) to 16 s (bands at 18 k-points) on 4 vCPUs (AMD EPYC), summing to 42 s.", "Our DFT code, HSE06+SOC single point with band energies, 3 runs (6 atoms, 45 k-points, light settings): from 46 s (bands at 20 k-points) to 54 s (bands at 28 k-points) on 16 vCPUs (AMD EPYC), summing to 2.5 min.", "BoltzTraP2, band interpolation and Boltzmann transport (6 atoms, 12 bands, 134 irreducible k-points): 5 s on 4 vCPUs (AMD EPYC).", "BoltzTraP2, band interpolation and search for valleys (6 atoms, 12 bands, 134 irreducible k-points): 3 s on 4 vCPUs (AMD EPYC)."]}}